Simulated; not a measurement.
{"formula": "MgPdPt4", "space_group": "P2_1/m", "property": "electric field gradients and quadrupole couplings", "method": {"name": "r²SCAN", "program": "our DFT code", "known_error": "These runs use's own PAW data, which differ from the ground state's."}, "notes": ["The gradients are for atoms at rest. Vzz is the tensor's principal value of largest size. A coupling is the size of eQVzz/h, for the isotope's tabulated quadrupole moment Q (Stone, IAEA, INDC(NDS)-0833, 2021). A site's number counts its element's sites in the structure's order.", "Spin–orbit coupling is left out, which can move the gradients at and beside Pt. In our tests it moved some heavy elements' by next to nothing, and Bi's in Bi₂Se₃ by over half."], "caution": "Some of these results are doubtful; see the notes after them.", "structure": {"cell": {"a": 4.859, "b": 5.497, "c": 7.058, "beta": 103.88}, "sites": [["Mg", "2e", 0.2863, 0.25, 0.3371], ["Pd", "2e", 0.7102, 0.25, 0.6583], ["Pt", "2a", 0, 0, 0], ["Pt", "2e", 0.4968, 0.25, 1.0011], ["Pt", "4f", 0.2099, 0.5031, 0.6703]], "relaxed_in": "r²SCAN", "starting_structure": "a calculated one from the Alexandria database"}, "values": {"sites": {"Mg": {"Vzz_1e21_V_per_m2": -0.38, "asymmetry": 0.62, "isotope": "25Mg", "quadrupole_coupling_size_MHz": 1.83, "highest_NQR_line_MHz": 0.514}, "Pd": {"Vzz_1e21_V_per_m2": 3.74, "asymmetry": 0.92, "isotope": "105Pd", "quadrupole_coupling_size_MHz": 59.7, "highest_NQR_line_MHz": 16.0}, "Pt1": {"Vzz_1e21_V_per_m2": 4.6, "asymmetry": 0.1, "Vzz_axis": "at 47° to its shortest bond (to Pt)"}, "Pt2": {"Vzz_1e21_V_per_m2": -3.43, "asymmetry": 0.56, "Vzz_axis": "at 89° to its shortest bond (to Pt)"}, "Pt3": {"Vzz_1e21_V_per_m2": -2.69, "asymmetry": 0.11, "Vzz_axis": "at 61° to its shortest bond (to Pt)"}}}, "ground_state": {"method": "r²SCAN", "program": "our DFT code", "energy_above_hull_meV_per_atom": 53, "magnetic_order": "none"}, "notes_on_the_results": {"notes": ["At Pt1, a coarser mesh of k-points changes the gradient by 6%.", "At Pt2, a coarser mesh of k-points changes the gradient by 12%.", "At Pt3, a coarser mesh of k-points changes the gradient by 6%.", "By Löwdin's projections in our DFT code, Pt1's d orbitals hold 9.06 electrons, and dxy + dx²−y² − (dxz + dyz)/2 − dz² is −0.08, with z along the axis of Vzz; Pt2's d orbitals hold 8.98 electrons, and dxy + dx²−y² − (dxz + dyz)/2 − dz² is +0.02, with z along the axis of Vzz; Pt3's d orbitals hold 9.10 electrons, and dxy + dx²−y² − (dxz + dyz)/2 − dz² is +0.07, with z along the axis of Vzz. These counts move charge from anions to cations, so they compare only between sites with like neighbours, and to about 0.03 electron. A positive imbalance makes Vzz more positive, but uneven p orbitals, which aren't counted, often outweigh it.", "The gradient at Pd, Pt1, Pt2 and Pt3 is what is left of large parts that cancel. In our repeats of gradients over 0.3 × 10²¹ V/m² that passed our other checks, our DFT code's and VASP's sizes differed by over a quarter at 3 of 36 sites of Pd.", "At Mg and Pd, a coarser mesh of k-points may change the gradient by up to a quarter, or by 0.04 × 10²¹ V/m² where it is small.", "We haven't compared a gradient at Pt1, Pt2 and Pt3 with measurement, so the known error doesn't cover it.", "Where the asymmetry is near 1, Vzz's sign and axis say little."]}, "run_times": {"this_property": ["Our DFT code, r²SCAN single point with electric field gradients (12 atoms, 1,008 k-points): 94 s on 16 vCPUs (Intel Xeon).", "Our DFT code, r²SCAN single point with electric field gradients on a coarser k-mesh as a check (12 atoms, 490 k-points): 98 s on 4 vCPUs (Intel Xeon).", "Our DFT code, r²SCAN single point (12 atoms, 490 k-points): 42 s on 16 vCPUs (Intel Xeon).", "Together these used 43 vCPU-minutes."]}}